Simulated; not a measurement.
{"formula": "La4ZnC", "space_group": "C2/c", "property": "relaxed structure and formation energy", "method": {"name": "r²SCAN", "program": "dft", "known_error": "On alloys and other crystals with few anions or none in our tests, it missed measured formation enthalpies by 0.05 eV per atom and volumes by 1.5% on average. Its competing phases and elements may have used any of our builds. Put on one zero, their energies agreed within 0.13 meV per atom in nine of ten, but about one magnetic run in fifty ended in another state."}, "notes": ["A learned potential took the relaxation's first steps, and DFT finished it. No distortion of lower symmetry was looked for, except any that an order of spins or orbitals brings, so the crystal may be unstable against one.", "The hull is built from a list of measured and predicted phases of these elements, in the same method. Most of those were relaxed by a learned potential and then loosely by DFT, which in a few left the potential's cell as it was.", "The states at the Fermi level are averaged over about 0.1 eV.", "A label such as La1 counts that element's sites, in the structure's order.", "The formation energy is relative to double hcp La, hcp Zn and graphite.", "Our list of phases has no other structure of this formula, so none was compared."], "caution": "Some of these results are doubtful; see the notes after them.", "values": {"formation_energy_eV_per_atom": -0.137, "energy_above_hull_meV_per_atom": 95, "cohesive_energy_eV_per_atom": 4.27, "band_gap_eV": 0.0, "states_at_fermi_level_per_eV_per_atom": 0.86, "unenhanced_sommerfeld_coefficient_mJ_per_K2_per_mol_of_atoms": 2.03, "density_g_per_cm3": 5.88, "volume_Å3_per_atom": 29.77, "magnetic_order": "ferromagnetic", "kind_of_order_is_decided_in_this_method": true, "net_moment_μB_per_formula_unit": 0.07, "dimensions_of_bonding": 3, "is_polar": false, "nearest_neighbours_Å": {"La–C": 2.5, "La–Zn": 3.05}, "neighbours": {"La1": "1 C at 2.50 Å, 2 Zn at 3.05 and 3.44 Å and 9 La at 3.36 to 4.14 Å", "La2": "2 C at 2.52 and 2.85 Å (95° apart), 2 Zn at 3.30 and 3.39 Å and 8 La at 3.49 to 4.05 Å", "Zn": "8 La at 3.05 to 3.44 Å", "C": "6 La (2 at 2.50, 2 at 2.52 and 2 at 2.85 Å) [CLa₆ octahedron, uneven bonds, angles 81 to 104°]"}, "lowest_mixture_of_other_formulas": [{"formula": "La2C", "space_group": "R-3m", "share_of_atoms": 0.5, "formation_energy_eV_per_atom": -0.223, "structure_is_by_analogy": true}, {"formula": "La2Zn", "space_group": "I4/mmm", "share_of_atoms": 0.5, "formation_energy_eV_per_atom": -0.242, "structure_is_by_analogy": true}], "energy_above_that_mixture_meV_per_atom": 95}, "structure": {"cell": {"a": 8.544, "b": 15.009, "c": 6.411, "beta": 119.65}, "sites": [["La", "8f", 0.1389, 0.2009, 0.1347], ["La", "8f", 0.2253, 0.0462, 0.6828], ["Zn", "4e", 0, 0.6198, 0.25], ["C", "4e", 0, 0.0773, 0.25]], "relaxed_in": "r²SCAN", "before_relaxation": {"source": "a calculated one from the Alexandria database", "space_group": "C2/c", "cell": {"a": 8.588, "b": 14.881, "c": 6.396, "beta": 119.58}, "sites": [["La", "8f", 0.1361, 0.2009, 0.1318], ["La", "8f", 0.2228, 0.0466, 0.6846], ["Zn", "4e", 0, 0.618, 0.25], ["C", "4e", 0, 0.0776, 0.25]]}}, "notes_on_the_results": {"notes": ["DFT often gives a metal weak moments that the real one lacks, so this one's may not be real."]}, "run_times": {"relaxation_and_ground_state": ["The learned potential PET-MAD, first guess at the structure, which DFT may not use (12 atoms): 11 s on 4 vCPUs (AMD EPYC).", "r²SCAN single point, 2 runs (12 atoms): 13 s (90 k-points, light settings) and 39 s (36 k-points, spin-polarised) on 4 vCPUs (AMD EPYC).", "r²SCAN single point, 8 runs (12 atoms): from 17 s (288 k-points) to 2.0 min (288 k-points, spin-polarised) on 16 vCPUs, summing to 8.2 min.", "r²SCAN relaxation, 2 runs (12 atoms): 54 s (288 k-points, 5 steps) and 2.0 min (120 k-points, spin-polarised, 6 steps) on 16 vCPUs (Intel Xeon).", "r²SCAN single point with band energies (12 atoms, 288 k-points, bands at 186 k-points, spin-polarised): 3.1 min on 16 vCPUs (Intel Xeon).", "Together these used 3.9 vCPU-hours."]}}